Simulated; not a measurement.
{"formula": "BaPdAuSn2", "space_group": "P4/nmm", "property": "orbital make-up of the electronic states", "method": {"name": "r²SCAN, with Löwdin's projections of the states", "program": "our DFT code", "known_error": "In our tests on 61 crystals, our DFT code and VASP agreed within 0.05 eV on a centre and 1 point on a share nine times in ten, but another choice of orbitals often changes a share by 10 to 60% of itself, and typically moves a centre by 0.1 eV, or by 0.3 for an early metal's d and 0.7 for a metal's p."}, "notes": ["Our DFT code projects the states on free atoms' orbitals, made orthogonal by Löwdin's method, and our own script averages over energy, so counts and shares are approximate.", "A shell's centre is the mean energy of the middle 80% of its filled states, over all its element's atoms, and its marks are the means around their 10% and 90% points. Its count includes its share of the bonds, so a formally empty shell has one too.", "Energies are from the Fermi level, and states are counted down to −12 eV, or −17 for Ba 5p, Sn 5s and Sn 5p. A shell may have gaps between its marks, so its centre is a mean and needn't be a level. Weight in a distant band can pull a mark far out, and the centre too.", "Densities of states are of both spins, and are converged to about 5%, except beside narrow peaks and in dips. Those at the Fermi level are averaged over about 0.1 eV, so beside a steep edge they take in its tail.", "The rest of the states lies in shells that aren't named, such as most elements' outer s, or in no orbital, as between the atoms. Most metals' empty p shells aren't projected on, so their neighbours' counts and shares take in part of that weight.", "The empty d shell of Ba is projected on for the shares, and not for the counts.", "The d shell of Ba is wide enough to take in part of the neighbours' states, so its weight at the Fermi level can be too high.", "These states are calculated without spin–orbit coupling, which would split Au 5d, Ba 5p and Sn 5p."], "values": {"filled_shells": {"Ba 5p": {"electrons_per_atom": 6.0, "centre_eV": -13.7, "lower_mark_eV": -13.8, "upper_mark_eV": -13.2}, "Pd 4d": {"electrons_per_atom": 9.4, "centre_eV": -3.13, "lower_mark_eV": -4.2, "upper_mark_eV": -2.0}, "Au 5d": {"electrons_per_atom": 9.7, "centre_eV": -4.94, "lower_mark_eV": -5.8, "upper_mark_eV": -3.7}, "Sn 5s": {"electrons_per_atom": 1.6, "centre_eV": -7.34, "lower_mark_eV": -9.3, "upper_mark_eV": -2.3}, "Sn 5p": {"electrons_per_atom": 3.0, "centre_eV": -2.77, "lower_mark_eV": -6.3, "upper_mark_eV": -0.4}}, "states_at_the_fermi_level_per_eV_per_atom": 0.49, "mean_states_per_eV_per_atom_in_ranges_from_the_fermi_level": {"−1.5 to 0 eV": 0.5, "−0.3 to 0 eV": 0.51, "0 to 0.3 eV": 0.5, "0 to 1.5 eV": 0.4}, "shares_at_the_fermi_level_percent": {"Sn 5p": 47, "Ba 5d": 22, "Pd 4d": 12, "Sn 5s": 6, "Au 5d": 4, "the rest": 9}, "states_at_the_fermi_level_per_eV_per_atom_of_its_element": {"Ba 5d": 0.55, "Pd 4d": 0.3, "Au 5d": 0.1, "Sn 5s": 0.069, "Sn 5p": 0.58}}, "structure": {"origin_choice": 2, "cell": {"a": 4.817, "c": 10.997}, "sites": [["Ba", "2c", 0.25, 0.25, 0.2434], ["Pd", "2a", 0.75, 0.25, 0], ["Au", "2c", 0.25, 0.25, 0.6383], ["Sn", "2b", 0.75, 0.25, 0.5], ["Sn", "2c", 0.25, 0.25, 0.8922]], "relaxed_in": "r²SCAN", "starting_structure": "a calculated one from the Open Quantum Materials Database"}, "ground_state": {"method": "r²SCAN", "program": "our DFT code", "energy_above_hull_meV_per_atom": 0, "magnetic_order": "none"}, "notes_on_the_results": {"notes": ["Within 1.5 eV of the Fermi level the density of states, per eV and atom and averaged over about 0.1 eV, is highest (0.73) at −1.20 eV. It stays above half of that from −2.08 to +0.88 eV, which reaches beyond those 1.5 eV. Within 1.5 eV of the Fermi level it is lowest (0.25) at +1.15 eV."]}, "run_times": {"this_property": ["Our DFT code, r²SCAN single point with density of states, 2 runs (10 atoms, 256 k-points, 1,176-point k-mesh for the density of states): 21 to 22 s each on 16 vCPUs (AMD EPYC).", "Of these, the runs added for the analysis of the shells (methods run: r²SCAN) used 5.6 vCPU-minutes.", "Of these, the runs added for the analysis of the Fermi level (methods run: r²SCAN) used 5.9 vCPU-minutes.", "A calculation may also rest on runs that weren't added for it."]}}